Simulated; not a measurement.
{"formula": "FeRhS4", "space_group": "P2_1/c", "property": "plasma frequency and Fermi velocity", "method": {"name": "r²SCAN", "program": "The DFT code and BoltzTraP2 26.3.1", "known_error": "In our tests on 28 metals, its plasma frequencies missed the measured ones by 13% in the median and were mostly too high, most of all in the magnets Fe and FeSn, at 1.7 and 2.6 times the measured."}, "notes": ["BoltzTraP2 interpolated the bands from 865 irreducible k-points. The sums over the Fermi surface are at 300 K, without spin–orbit coupling. The plasma frequency is Drude's, unscreened. All electrons are taken to have one mean free path λ, which isn't calculated. Correlations that make electrons heavier are left out.", "These are the figures of the magnetic order that is given, and can change much with that order.", "The remaining notes are on the crystal's structure and ground state.", "Without a U, r²SCAN can turn an insulating sulfide or selenide with moments into a metal, as r²SCAN did GaV₄S₈ in our tests, though most such metals had no gap in HSE06 either."], "caution": "The crystal's structure or ground state is in some doubt; see the notes after the results.", "values": {"plasma_frequency_eV": 2.59, "rms_fermi_velocity_1e5_m_per_s": 2.86, "resistivity_times_mean_free_path_1e-16_ohm_m2": 22.0, "lowest_plasma_frequency_eV": 2.43, "highest_plasma_frequency_eV": 2.72, "resistivity_times_mean_free_path_along_best_axis_1e-16_ohm_m2": 20.6, "resistivity_times_mean_free_path_along_worst_axis_1e-16_ohm_m2": 24.0, "spin_polarisation_of_current_percent": 76}, "structure": {"cell": {"a": 5.564, "b": 5.561, "c": 5.561, "beta": 90.39}, "sites": [["Fe", "2a", 0, 0, 0], ["Rh", "2d", 0.5, 0, 0.5], ["S", "4e", 0.1039, 0.1208, 0.6214], ["S", "4e", 0.3747, 0.6078, 0.6072]], "relaxed_in": "r²SCAN", "starting_structure": "a calculated one, made by putting other elements into a structure from the Materials Project or the Crystallography Open Database and relaxing it with the learned potential PET-OMat"}, "ground_state": {"method": "r²SCAN", "program": "dft", "energy_above_hull_meV_per_atom": 64, "magnetic_order": "ferromagnetic"}, "notes_on_the_results": {"notes": ["The plasma frequency is 2.72 eV along b, 2.60 at 4° from [101] and 2.43 at 4° from [10−1], with a root mean square of 2.59.", "The resistivity times λ is 20.6 × 10⁻¹⁶ Ω m² along b, 21.5 at 19° from [101] and 24.0 at 19° from [10−1], with a harmonic mean of 22.0.", "The mean plasma frequency is 2.43 eV for the majority spin and 0.89 eV for the minority spin, which add in squares. In these sums the two spins have 0.39 and 0.06 states per eV and atom, with root-mean-square velocities of 2.87 and 2.73 × 10⁵ m/s. With one relaxation time, the current's spin polarisation is 76%, in favour of the majority spin.", "The remaining notes are on the crystal's structure and ground state.", "DFT often gives a metal weak moments that the real one lacks, so this one's may not be real."]}, "run_times": {"this_property": ["r²SCAN single point with band energies, 6 runs (12 atoms, 500 k-points, spin-polarised): from 29 s (bands at 433 k-points) to 44 s (bands at 320 k-points) on 16 vCPUs (AMD EPYC), summing to 3.6 min.", "BoltzTraP2, band interpolation and Boltzmann transport, 3 runs (12 atoms, 11 bands): from 4 s (128 irreducible k-points) to 6 s (865 irreducible k-points) on 4 vCPUs (AMD EPYC), summing to 15 s.", "Together these used 58 vCPU-minutes."]}}